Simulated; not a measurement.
{"formula": "MgGeAs2", "space_group": "I-42d", "property": "point defect", "of": {"defect": "C on As's site"}, "method": {"name": "HSE06 supercell at one k-point, with the atoms relaxed from where r²SCAN left them after a search in PBEsol, and corrected for its size, with r²SCAN's changes of energy in a larger supercell of 96 atoms", "program": "VASP 6.6.1, with our DFT code for the band gap and the permittivities, and pydefect 0.10.1 for the correction", "known_error": "Only two deep acceptors' levels were checked, which were 0.06 and 0.13 eV deeper than measured; those tests had no larger supercell and no relaxation in the hybrid."}, "notes": ["Charges from +1 to −1 were calculated, in a supercell of 48 atoms whose images lie 10.9 Å apart. There, at one mean-value k-point, away from Γ, VASP relaxed 16 defect structures with PBEsol, and then, with r²SCAN, the best at each charge that the defect held. A relaxation stops, often at its first step in the second functional, once it is predicted to gain under 4 meV more in the first or 8 meV in the second, and that gain is counted. One that runs out of steps may have up to 50 meV left. The size correction (after Kumagai and Oba) uses a static permittivity of 11.9 to 12.5 by axis.", "Only the nearest neighbours are listed, so longer bonds may be left out.", "A shallow level's depth isn't the hybrid's own, since the model takes its mass and permittivity from the study in r²SCAN.", "The remaining notes are on the crystal's structure and ground state.", "The gap in r²SCAN is typically 20 to 30% too narrow, by our tests."], "structure": {"cell": {"a": 5.962, "c": 11.097}, "sites": [["Mg", "4a", 0, 0, 0], ["Ge", "4b", 0, 0, 0.5], ["As", "8d", 0.2752, 0.25, 0.125]], "relaxed_in": "r²SCAN", "starting_structure": "a calculated one from the Materials Project"}, "values": {"host_band_gap_eV": 1.52, "stable_charges": [0, -1], "transition_levels": [{"charges": "0/-1", "above_valence_band_eV": 0.03, "below_conduction_band_eV": 1.49, "kind": "shallow acceptor"}]}, "ground_state": {"method": "r²SCAN", "program": "our DFT code", "energy_above_hull_meV_per_atom": 8, "magnetic_order": "none"}, "notes_on_the_results": {"notes": ["VASP then relaxed the perfect cell and four of the defect's structures in HSE06, on the same lattice. The perfect cell's atoms moved by up to 0.01 Å, which gained 0.01 eV, and the defect's structures were given the same moves beforehand. The valence-band top is the perfect cell's highest level, moved by r²SCAN's step from its k-point to the true top. The gap of 1.52 eV is HSE06's by our DFT code on r²SCAN's structure, plus the 0.01 eV by which relaxing widened it at the cell's k-point.", "With r²SCAN, VASP also relaxed the states that are stable or nearly so in a larger supercell, of 96 atoms whose images lie 13.8 Å apart, and corrected them likewise. That changed their energies by −0.08 eV at −1. HSE06 wasn't run in that cell, and its energies at those charges are given the same changes.", "As the Fermi level rises through the gap, the defect's charge goes from 0 to −1. (0/−1) is shallow: no deeper state of its hole was found, and a hydrogen-like model with a calculated band mass of 0.32 free-electron masses binds it by roughly 0.03 eV. No positive state was found to be stable in the gap (though the crossing (+1/−1) lies only 0.21 eV inside the valence band).", "Counting from the valence-band top, the study from r²SCAN's energies, in HSE06's gap of 1.51 eV on r²SCAN's structure, has (0/−1) shallow, about 0.03 eV from the valence-band top by a hydrogen-like model.", "At a charge of −1, it has 2 Ge at 1.97 Å and 2 Mg at 2.22 Å, where As had 2 Ge at 2.43 Å and 2 Mg at 2.62 Å.", "At a charge of +1 it can rearrange, but the best such structure that was found misses being stable by 0.46 eV where it comes nearest: it has 2 Ge at 2.02 Å, 1 As at 2.09 Å and 1 Mg at 2.24 Å, where As had 2 Ge at 2.43 Å and 2 Mg at 2.62 Å (of which 1 Mg is now 3.92 Å away), and lies 1.0 Å off the site, and one As atom has moved 1.1 Å towards the defect's site.", "The defect's own relaxation in HSE06 gained 0.02 eV at +1, 0.01 eV at 0 and 0.01 eV at −1.", "These further numbers aren't settled. Another state at a charge of 0 isn't counted, since some of the charge is in a band. If it is counted, then by HSE06's own states, at +1, 0 and −1, (0/−1) lies 0.05 eV inside the valence band. The energy of so spread a hole depends on the cell. At its one k-point, the perfect crystal's highest filled level lies 0.34 eV below the valence-band top, and the hole gains up to 0.11 eV by exchange with itself."]}, "run_times": {"this_property": ["Our DFT code, r²SCAN single point (8 atoms, 75 k-points): 8 s on 4 vCPUs (AMD EPYC).", "Our DFT code, HSE06 single point with band energies (8 atoms, 75 k-points, bands at 5 k-points): 66 s on 16 vCPUs (AMD EPYC).", "Our DFT code, r²SCAN single point with band energies (8 atoms, 5×5×5 k-mesh, bands at 4 k-points): 11 s on 4 vCPUs (AMD EPYC).", "Our DFT code, r²SCAN DFPT Γ-point phonons, permittivity and Born charges with their ground state (8 atoms, 147 k-points, 8×8×8 k-mesh for the density and further k-points of its own for the field's response): 7.6 min on 4 vCPUs (Intel Xeon Platinum 8259CL).", "pydefect, finite-size charge corrections, 17 runs: 2 to 3 s each on 4 vCPUs, summing to 42 s.", "Its runs, timed or not, include those on the perfect crystal, and the semilocal search for the defect's structures."]}}